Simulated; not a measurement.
{"formula": "SrCu2GeS4", "space_group": "P3_221", "property": "infrared spectrum", "method": {"name": "r²SCAN, from the harmonic vibrations at Γ and the Born charges", "program": "our DFT code", "known_error": "In our tests of r²SCAN on 200 measured infrared and Raman lines of 41 crystals, half of the frequencies were within 1.6% and nine in ten within 7%, soft ones worst, but no intensity was compared with a measurement."}, "notes": ["By symmetry, the optical modes are 11A1, seen in Raman spectra alone; 12A2, seen in infrared spectra alone; and 23E, seen in both Raman and infrared spectra.", "Only a few kinds of bond are examined in naming a mode's motion, so it may also stretch others.", "The lines are at their harmonic, transverse frequencies. Stability away from Γ wasn't calculated. Intensities are areas, averaged over directions and for a mole of the formula as it's written. A relative one has the largest as 100, and is null where symmetry forbids the line. Brackets give the direction of the field that is absorbed. Only the main shares of the kinetic energy are given.", "The remaining notes are on the crystal's structure and ground state.", "r²SCAN puts Cu's and Ag's filled d levels too high, so such a compound's gap is typically 0.6 to 1.1 eV too narrow, and can close."], "caution": "Some of these results are doubtful; see the notes after them.", "values": {"infrared_active_lines": 35, "strongest_line_cm-1": 401, "its_intensity_km_per_mol": 276, "total_intensity_km_per_mol": 1741, "highest_polar_longitudinal_frequency_cm-1": 413, "lines": [{"frequency_cm-1": 49, "symmetry": "A1", "relative_intensity": null, "raman_active": true, "kinetic_energy": "Cu 39%, S 24%, Sr 23%"}, {"frequency_cm-1": 55, "symmetry": "E (⊥ c)", "relative_intensity": 0, "raman_active": true, "kinetic_energy": "Cu 39%, S 25%, Sr 23%"}, {"frequency_cm-1": 65, "symmetry": "A2 (∥ c)", "relative_intensity": 0, "raman_active": false, "kinetic_energy": "Cu 35%, S 26%, Sr 24%"}, {"frequency_cm-1": 69, "symmetry": "A2 (∥ c)", "relative_intensity": 2, "raman_active": false, "kinetic_energy": "Sr 46%, Cu 31%, S 22%"}, {"frequency_cm-1": 77, "symmetry": "E (⊥ c)", "relative_intensity": 0, "raman_active": true, "kinetic_energy": "Cu 69%, Sr 19%"}, {"frequency_cm-1": 78, "symmetry": "A1", "relative_intensity": null, "raman_active": true, "kinetic_energy": "Sr 68%, Cu 23%"}, {"frequency_cm-1": 82, "symmetry": "E (⊥ c)", "relative_intensity": 0, "raman_active": true, "kinetic_energy": "Cu 68%, Sr 22%"}, {"frequency_cm-1": 85, "symmetry": "A1", "relative_intensity": null, "raman_active": true, "kinetic_energy": "Cu 92%"}, {"frequency_cm-1": 86, "symmetry": "E (⊥ c)", "relative_intensity": 10, "raman_active": true, "kinetic_energy": "Sr 66%, Cu 28%"}, {"frequency_cm-1": 96, "symmetry": "A1", "relative_intensity": null, "raman_active": true, "kinetic_energy": "Cu 59%, Ge 23%"}, {"frequency_cm-1": 97, "symmetry": "E (⊥ c)", "relative_intensity": 2, "raman_active": true, "kinetic_energy": "Cu 39%, Ge 21%, Sr 21%"}, {"frequency_cm-1": 99, "symmetry": "E (⊥ c)", "relative_intensity": 0, "raman_active": true, "kinetic_energy": "Cu 71%"}, {"frequency_cm-1": 104, "symmetry": "A2 (∥ c)", "relative_intensity": 0, "raman_active": false, "kinetic_energy": "Sr 56%, Cu 33%"}, {"frequency_cm-1": 108, "symmetry": "E (⊥ c)", "relative_intensity": 9, "raman_active": true, "kinetic_energy": "Sr 41%, Cu 26%, S 22%"}, {"frequency_cm-1": 114, "symmetry": "E (⊥ c)", "relative_intensity": 4, "raman_active": true, "kinetic_energy": "Cu 59%"}, {"frequency_cm-1": 116, "symmetry": "A2 (∥ c)", "relative_intensity": 0, "raman_active": false, "kinetic_energy": "Cu 70%"}, {"frequency_cm-1": 121, "symmetry": "A1", "relative_intensity": null, "raman_active": true, "kinetic_energy": "S 65%, Cu 32%"}, {"frequency_cm-1": 133, "symmetry": "A2 (∥ c)", "relative_intensity": 21, "raman_active": false, "kinetic_energy": "Ge 33%, Cu 25%, Sr 23%"}, {"frequency_cm-1": 135, "symmetry": "E (⊥ c)", "relative_intensity": 4, "raman_active": true, "kinetic_energy": "S 44%, Sr 27%, Cu 23%"}, {"frequency_cm-1": 136, "symmetry": "E (⊥ c)", "relative_intensity": 29, "raman_active": true, "kinetic_energy": "Cu 31%, S 26%, Ge 24%"}, {"frequency_cm-1": 151, "symmetry": "A2 (∥ c)", "relative_intensity": 16, "raman_active": false, "kinetic_energy": "Cu 44%, S 26%, Ge 23%"}, {"frequency_cm-1": 155, "symmetry": "E (⊥ c)", "relative_intensity": 6, "raman_active": true, "kinetic_energy": "Cu 32%, Ge 30%, S 25%"}, {"frequency_cm-1": 167, "symmetry": "E (⊥ c)", "relative_intensity": 10, "raman_active": true, "kinetic_energy": "S 62%, Cu 22%"}, {"frequency_cm-1": 174, "symmetry": "A2 (∥ c)", "relative_intensity": 1, "raman_active": false, "kinetic_energy": "S 75%"}, {"frequency_cm-1": 186, "symmetry": "E (⊥ c)", "relative_intensity": 7, "raman_active": true, "kinetic_energy": "S 83%"}, {"frequency_cm-1": 189, "symmetry": "A1", "relative_intensity": null, "raman_active": true, "kinetic_energy": "S 57%, Cu 22%, Ge 19%"}, {"frequency_cm-1": 199, "symmetry": "A1", "relative_intensity": null, "raman_active": true, "kinetic_energy": "S 75%"}, {"frequency_cm-1": 203, "symmetry": "E (⊥ c)", "relative_intensity": 35, "raman_active": true, "kinetic_energy": "S 66%, Ge 18%"}, {"frequency_cm-1": 208, "symmetry": "A2 (∥ c)", "relative_intensity": 43, "raman_active": false, "kinetic_energy": "S 64%, Ge 29%"}, {"frequency_cm-1": 216, "symmetry": "E (⊥ c)", "relative_intensity": 52, "raman_active": true, "kinetic_energy": "S 74%, Ge 21%"}, {"frequency_cm-1": 266, "symmetry": "E (⊥ c)", "relative_intensity": 25, "raman_active": true, "kinetic_energy": "S 91%", "motion": "stretches Cu–S"}, {"frequency_cm-1": 277, "symmetry": "A2 (∥ c)", "relative_intensity": 32, "raman_active": false, "kinetic_energy": "S 78%", "motion": "stretches Cu–S"}, {"frequency_cm-1": 278, "symmetry": "A1", "relative_intensity": null, "raman_active": true, "kinetic_energy": "S 88%", "motion": "stretches Cu–S"}, {"frequency_cm-1": 280, "symmetry": "E (⊥ c)", "relative_intensity": 27, "raman_active": true, "kinetic_energy": "S 82%", "motion": "stretches Cu–S"}, {"frequency_cm-1": 283, "symmetry": "A1", "relative_intensity": null, "raman_active": true, "kinetic_energy": "S 88%", "motion": "stretches Cu–S"}, {"frequency_cm-1": 284, "symmetry": "E (⊥ c)", "relative_intensity": 38, "raman_active": true, "kinetic_energy": "S 86%", "motion": "stretches Cu–S"}, {"frequency_cm-1": 302, "symmetry": "A2 (∥ c)", "relative_intensity": 10, "raman_active": false, "kinetic_energy": "S 92%", "motion": "stretches Cu–S"}, {"frequency_cm-1": 311, "symmetry": "E (⊥ c)", "relative_intensity": 0, "raman_active": true, "kinetic_energy": "S 91%", "motion": "stretches Cu–S"}, {"frequency_cm-1": 352, "symmetry": "E (⊥ c)", "relative_intensity": 1, "raman_active": true, "kinetic_energy": "S 99%", "motion": "stretches Ge–S"}, {"frequency_cm-1": 358, "symmetry": "A1", "relative_intensity": null, "raman_active": true, "kinetic_energy": "S 99%", "motion": "stretches Ge–S"}, {"frequency_cm-1": 382, "symmetry": "A2 (∥ c)", "relative_intensity": 84, "raman_active": false, "kinetic_energy": "S 73%, Ge 27%", "motion": "stretches Ge–S"}, {"frequency_cm-1": 384, "symmetry": "E (⊥ c)", "relative_intensity": 26, "raman_active": true, "kinetic_energy": "S 75%, Ge 24%", "motion": "stretches Ge–S"}, {"frequency_cm-1": 388, "symmetry": "A2 (∥ c)", "relative_intensity": 3, "raman_active": false, "kinetic_energy": "S 78%, Ge 22%", "motion": "stretches Ge–S"}, {"frequency_cm-1": 396, "symmetry": "A1", "relative_intensity": null, "raman_active": true, "kinetic_energy": "S 74%, Ge 26%", "motion": "stretches Ge–S"}, {"frequency_cm-1": 400, "symmetry": "E (⊥ c)", "relative_intensity": 32, "raman_active": true, "kinetic_energy": "S 72%, Ge 28%", "motion": "stretches Ge–S"}, {"frequency_cm-1": 401, "symmetry": "E (⊥ c)", "relative_intensity": 100, "raman_active": true, "kinetic_energy": "S 76%, Ge 24%", "motion": "stretches Ge–S"}]}, "structure": {"cell": {"a": 6.138, "c": 15.208}, "sites": [["Sr", "3a", 0.4454, 0, "2/3"], ["Cu", "6c", 0.0752, 0.4237, 0.5782], ["Ge", "3b", 0.2854, 0, "1/6"], ["S", "6c", 0.0371, 0.5277, 0.948], ["S", "6c", 0.1022, 0.7674, 0.5022]], "relaxed_in": "r²SCAN", "starting_structure": "a measured one from the Crystallography Open Database"}, "ground_state": {"method": "r²SCAN", "program": "our DFT code", "energy_above_hull_meV_per_atom": 0, "magnetic_order": "none"}, "notes_on_the_results": {"notes": ["The second strongest line, at 382 cm⁻¹, is 84% as strong as the strongest, so a small error could make them change places.", "The Born charges, as means over directions and each element's atoms, are 2.67 for Sr, 0.62 for Cu, 2.85 for Ge and −1.69 for S. A line's dipole needn't follow from the mean Born charges, since their principal values run from 2.21 to 3.21 for Sr, from 2.32 to 3.54 for Ge and from −2.33 to −1.16 for S.", "The remaining notes are on the crystal's structure and ground state.", "The crystal's relaxation began in space group P3_2 with 24 atoms in the primitive cell, and ended within 0.03 Å of the higher symmetry of space group P3_221.", "An estimate puts this formula's other structure higher. It rests on a stored DFT result in ABINIT's r²SCAN, shifted by a fit to the scale of our DFT code's r²SCAN. Only the shift depends on a structure that a learned potential relaxed."]}, "run_times": {"this_property": ["Our DFT code, r²SCAN DFPT Γ-point phonons, permittivity and Born charges with their ground state (24 atoms, 36 k-points, further k-points of its own for the field's response): 4.0 min on 16 vCPUs (Intel Xeon)."]}}